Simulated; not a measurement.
{"formula": "YCrMnSi2", "space_group": "I-4m2", "property": "relaxed structure and formation energy", "method": {"name": "r²SCAN", "program": "dft", "known_error": "On magnetic metals in our tests, it missed measured formation enthalpies by 0.08 eV per atom and volumes by 2% on average. Its competing phases and elements may have used any of our builds. Put on one zero, their energies agreed within 0.13 meV per atom in nine of ten, but about one magnetic run in fifty ended in another state."}, "notes": ["A learned potential took the relaxation's first steps, and DFT finished it. No distortion of lower symmetry was looked for, except any that an order of spins or orbitals brings, so the crystal may be unstable against one.", "The hull is built from a list of measured and predicted phases of these elements, in the same method. Most of those were relaxed by a learned potential and then loosely by DFT, which in a few left the potential's cell as it was.", "In our tests the cohesive energies of 22 transition metals missed by 0.4 eV per atom on average, and a compound carries its elements' errors in proportion.", "The states at the Fermi level are averaged over about 0.1 eV.", "Our list of phases has no other structure of this formula, so none was compared.", "r²SCAN puts the magnetic metals Cr, Fe and Co too low in energy beside many of their compounds, so one that has been made can seem unstable, most of all where that element is among its competing phases. In our tests, the formation energies of CoSb, Co₂P, Zr₂Co, HfCo₂, FeGe, FeSi and Cr₃Si lay about 0.1 to 0.2 eV per atom above measured ones, but those of Pt's alloys with Cr or Fe (CrPt₃, FePt, FePt₃ and Fe₃Pt) lay about as far below.", "r²SCAN can give a metal moments that are too large, or that the real one lacks, and can choose the wrong order."], "structure": {"cell": {"a": 4.01, "c": 10.495}, "sites": [["Y", "2a", 0, 0, 0], ["Cr", "2c", 0, 0.5, 0.25], ["Mn", "2d", 0, 0.5, 0.75], ["Si", "4e", 0, 0, 0.3865]], "relaxed_in": "r²SCAN", "before_relaxation": {"source": "a calculated one from the Alexandria database", "space_group": "I-4m2", "cell": {"a": 3.94, "c": 10.379}, "sites": [["Y", "2a", 0, 0, 0], ["Cr", "2c", 0, 0.5, 0.25], ["Mn", "2d", 0, 0.5, 0.75], ["Si", "4e", 0, 0, 0.38]]}}, "values": {"formation_energy_eV_per_atom": -0.614, "energy_above_hull_meV_per_atom": 0, "cohesive_energy_eV_per_atom": 4.65, "band_gap_eV": 0.0, "states_at_fermi_level_per_eV_per_atom": 0.34, "unenhanced_sommerfeld_coefficient_mJ_per_K2_per_mol_of_atoms": 0.79, "density_g_per_cm3": 4.96, "volume_Å3_per_atom": 16.87, "magnetic_order": "ferrimagnetic", "kind_of_order_is_decided_in_this_method": true, "net_moment_μB_per_formula_unit": 0.3, "dimensions_of_bonding": 3, "is_polar": false, "nearest_neighbours_Å": {"Si–Si": 2.38, "Cr–Si": 2.46, "Mn–Si": 2.46, "Y–Si": 3.08}, "neighbours": {"Y": "8 Si at 3.08 Å, 4 Cr at 3.30 Å and 4 Mn at 3.30 Å", "Cr": "4 Si at 2.46 Å, 4 Mn at 2.84 Å and 4 Y at 3.30 Å", "Mn": "4 Si at 2.46 Å, 4 Cr at 2.84 Å and 4 Y at 3.30 Å", "Si": "1 Si at 2.38 Å, 2 Cr at 2.46 Å, 2 Mn at 2.46 Å and 4 Y at 3.08 Å"}, "lowest_mixture_of_other_formulas": [{"formula": "YCr2Si2", "space_group": "I4/mmm", "share_of_atoms": 0.5, "formation_energy_eV_per_atom": -0.567, "structure_is_from": "the Materials Project"}, {"formula": "YMn2Si2", "space_group": "I4/mmm", "share_of_atoms": 0.5, "formation_energy_eV_per_atom": -0.631, "structure_is_from": "the Materials Project"}], "energy_above_that_mixture_meV_per_atom": -15}, "notes_on_the_results": {"notes": ["The formation energy is relative to hcp Y (ferromagnetic in r²SCAN, unlike the real metal; the moments lower that metal by about 40 meV per Y atom), antiferromagnetic bcc Cr, antiferromagnetic δ-Mn (lower in r²SCAN than its usual form) and diamond Si."]}, "run_times": {"relaxation_and_ground_state": ["The learned potential PET-OMat, first guess at the structure, which DFT may not use (5 atoms): 10 s on 4 vCPUs (AMD EPYC).", "r²SCAN single point, 13 runs: from 9 s (5 atoms, 128 k-points, spin-polarised) to 74 s (5 atoms, 1,125 k-points, spin-polarised) on 4 vCPUs (Intel Xeon), summing to 5.7 min.", "r²SCAN single point, 3 runs (spin-polarised, light settings): from 8 s (10 atoms, 288 k-points) to 24 s (20 atoms, 128 k-points) on 16 vCPUs, summing to 40 s.", "r²SCAN relaxation, 3 runs (5 atoms, 512 k-points, spin-polarised, 6 steps): 32 to 36 s each on 4 vCPUs (Intel Xeon), summing to 1.7 min.", "r²SCAN relaxation (10 atoms, 240 k-points, spin-polarised, 6 steps): 13 s on 16 vCPUs (AMD EPYC).", "r²SCAN single point with band energies (5 atoms, 1,125 k-points, bands at 284 k-points, spin-polarised): 7 s on 16 vCPUs (AMD EPYC).", "Together these used 46 vCPU-minutes."]}}